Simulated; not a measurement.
{"formula": "CaRh3Si7", "space_group": "R-3c", "property": "Bader charges", "method": {"name": "r²SCAN, with Bader's analysis of the density", "program": "our DFT code", "known_error": "In our tests on over 100 crystals, our DFT code's and VASP's mean charges of an element differed by 0.01 e in the median, and by about 0.3 e at most, in perchlorates, where our DFT code's match a calculation with all the electrons."}, "notes": ["Sites are numbered by element in the order of the structure's list, and are given only where an element's atoms differ by 0.05 e or more.", "A Bader charge is not an oxidation state: in a salt it's usually smaller, and in an alloy it also counts how the atoms share the space.", "Our own script averages the atoms' charges, and gives any maximum of the density on a bond between two like atoms of a non-metal or metalloid to those atoms.", "Electrons between the atoms, as in an electride, count as an atom's unless the density has a maximum there."], "structure": {"cell": {"a": 7.593, "c": 19.893}, "sites": [["Ca", "6b", 0, 0, 0], ["Rh", "18e", 0.3205, 0, 0.25], ["Si", "6a", 0, 0, 0.25], ["Si", "36f", 0.0122, 0.2012, 0.1372]], "relaxed_in": "r²SCAN", "starting_structure": "a calculated one from the Alexandria database"}, "values": {"mean_charges_e": {"Ca": 1.37, "Rh": -1.19, "Si": 0.31}, "charges_of_unlike_sites_e": {"Si1": 0.52, "Si2": 0.28}, "mean_basin_volumes_Å3": {"Ca": 11.8, "Rh": 19.0, "Si": 13.8}}, "ground_state": {"method": "r²SCAN", "program": "our DFT code", "energy_above_hull_meV_per_atom": 15, "magnetic_order": "none"}, "run_times": {"this_property": ["Our DFT code, r²SCAN single point with Bader charges (22 atoms, 320 k-points): 26 s on 16 vCPUs (AMD EPYC)."]}}